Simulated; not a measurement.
{"series": "2 F at the O vacancy of amorphous HfO₂ in a stack of amorphous HfO₂ on amorphous In₂O₃, by its depth at interface 1, amorphous In₂O₃ under amorphous HfO₂", "what_changes": "its depth, and with it the local bonds and strain, which differ from site to site", "about": "These values are gathered from the members' own records, and the series may have further members that aren't given here. A pair of members is compared in the methods that have both. The methods disagree on it if two put it in opposite orders, each by more than any stated margin, and it's otherwise too close to tell if one is within that margin. Signs are counted likewise. A percentage is null where the mean size is within the margin. Agreement between methods doesn't show that they're right.", "quantities": [{"quantity": "the binding energy against the free atoms or radicals, in eV, with the Fermi level at mid-gap in amorphous In₂O₃", "methods_and_checks": ["Plane-wave PAW DFT, with waves that fade out about a cutoff of 510 eV and end at 561, the one k-point (¼, ¼, ¼) and 0.01 eV of Gaussian smearing. The meta-GGA r²SCAN and the screened hybrid HSE06 each relaxed all the atoms, at a fixed lattice. The learned potential PET-MAD proposed the forms. Each defect is in its lowest held charge, and a group such as OH is whole unless a note says otherwise. A layer's band edges are calculated apart, in the same functional on a k-mesh, and lined up by the potential at its inner atoms. They are the bulk material's, and lack a thin layer's confinement, though a monolayer's are those of the lone sheet. A crystal's have r²SCAN's shift from spin–orbit coupling, which nothing else has, and a glass's lie in the tails of its bands. Against 10 measured activation energies of H₂'s reaction with dangling bonds and of the H's loss, with zero-point terms, HSE06 was 0.35 eV off on average (16% of their size). That missed our marks, but beat predicting no change between like cases. The others' mean misses were: HISS 0.36 eV (17%), r²SCAN 0.39 eV (18%). At the Si and Ge of a channel, its barriers counted from H₂ in the gas were on average 0.33 eV too low (21%), and its energies to free an H atom 0.48 eV too high (18%). Some of the measured barriers count from H₂ dissolved in the oxide, which could move that first error by 0.1 eV (6%) either way. Those are all in Si, SiGe, SiC or SiO₂, and no other material's, passivant's or step's energy was checked. r²SCAN's anharmonic X–H stretches were on average 2.6% from 12 measured ones, some of them on free surfaces. That failed our check, as it did no better between like cases than predicting no change. Against 10 measured levels of dangling bonds at Si and SiC under SiO₂, HSE06 was 0.58 eV off on average (28% of the gap). That failed our check, as it did no better between like cases than predicting no change. On Si its +1/0 levels were on average 0.31 eV too low (28%), and its 0/−1 levels 0.13 eV too high (12%). On SiC those of a C adatom over a second-layer C, which may not be the measured centre, were 2.01 eV too high (62%). Against 46 measured levels of main-group defects in bulk crystals, placed in the middle of such stacks' channels, HSE06 gave a value for 43, and was 0.13 eV off on average (7% of the gap). That missed our marks, but beat predicting no change between like cases. Against 24 measured levels of transition metals placed likewise, HSE06 was 0.18 eV off on average (13% of the gap). That passed our check. Against 9 measured levels in insulators, which are less surely assigned, HSE06 gave a value for 7, and was 0.54 eV off on average (8% of the insulator's calculated gap), mostly too low. That missed our marks, but beat predicting no change between like cases. Against 36 measured valence offsets at insulators, HSE06 was 0.73 eV off on average (36% of their size), mostly too low. That missed our marks, but beat predicting no change between like cases. HSE06's isotropic hyperfine couplings were a median of 22% from 9 measured ones. That missed our marks, but beat predicting no change between like cases."], "members": [{"member": "at a depth of 0.0 Å (O113, which was bonded to three Hf and one In)", "note": "At mid-gap HSE06 has the charge +2 when bare, and 0 with the passivant. With the passivant: In HSE06 these atoms have left their sites in the clean stack, by up to 1.6 Å: in charge 0, O203. The energies and levels of such a charge include that rearrangement.", "HSE06": 6.75, "HISS": 7.19, "r²SCAN": 7.99}, {"member": "at a depth of 1.0 Å (O68, which was bonded to three Hf and one In)", "note": "At mid-gap HSE06 has the charge +2 when bare, and 0 with the passivant. With the passivant: In charge 0 the atoms ended in different forms in HSE06 and r²SCAN, so part of their difference is one of structure.", "HSE06": 6.63, "HISS": 6.97, "r²SCAN": 7.88}, {"member": "at a depth of 2.0 Å (O224, which was bonded to three Hf and one In)", "note": "At mid-gap HSE06 has the charge +2 when bare, and 0 with the passivant. Bare: In HSE06's charge +2 the atoms that have moved or rebonded reach nearly or right across the cell, so that form may need its own periodic images. ", "HSE06": 6.3, "HISS": 6.55, "r²SCAN": 7.62}, {"member": "at a depth of 5.4 Å (O219, which was bonded to two Hf)", "note": "At mid-gap HSE06 has the charge +2 when bare, and 0 with the passivant. Bare: In HSE06's charge +2 the atoms that have moved or rebonded reach nearly or right across the cell, so that form may need its own periodic images. Bare: In r²SCAN charge +2 lies 0.83 eV lower, by its relaxation alone, once the defect has moved to a site nearby, which isn't counted here. ", "HSE06": 7.08, "HISS": 7.32, "r²SCAN": 8.34}], "agreement": {"margin": 0.05, "all methods": {"on_each_member's_sign": {"agree": 4, "disagree": 0}, "on_each_pair's_order": {"agree": 6, "disagree": 0}}, "HISS against HSE06": {"on_each_member's_sign": {"agree": 4, "disagree": 0}, "on_each_pair's_order": {"agree": 6, "disagree": 0}, "mean_difference": 0.318, "mean_absolute_difference_as_percent_of_the_mean_size": 4.7, "mean_absolute_difference_in_changes_between_members_as_percent_of_their_mean_size": 28.0}, "r²SCAN against HSE06": {"on_each_member's_sign": {"agree": 4, "disagree": 0}, "on_each_pair's_order": {"agree": 6, "disagree": 0}, "mean_difference": 1.27, "mean_absolute_difference_as_percent_of_the_mean_size": 18.9, "mean_absolute_difference_in_changes_between_members_as_percent_of_their_mean_size": 10.2}}}, {"quantity": "the energy that passivation takes up, in eV, with atoms exchanged with their elements and the Fermi level at mid-gap in amorphous In₂O₃", "methods_and_checks": ["Plane-wave PAW DFT, with waves that fade out about a cutoff of 510 eV and end at 561, the one k-point (¼, ¼, ¼) and 0.01 eV of Gaussian smearing. The meta-GGA r²SCAN and the screened hybrid HSE06 each relaxed all the atoms, at a fixed lattice. The learned potential PET-MAD proposed the forms. Each defect is in its lowest held charge, and a group such as OH is whole unless a note says otherwise. A layer's band edges are calculated apart, in the same functional on a k-mesh, and lined up by the potential at its inner atoms. They are the bulk material's, and lack a thin layer's confinement, though a monolayer's are those of the lone sheet. A crystal's have r²SCAN's shift from spin–orbit coupling, which nothing else has, and a glass's lie in the tails of its bands. Against 10 measured activation energies of H₂'s reaction with dangling bonds and of the H's loss, with zero-point terms, HSE06 was 0.35 eV off on average (16% of their size). That missed our marks, but beat predicting no change between like cases. The others' mean misses were: HISS 0.36 eV (17%), r²SCAN 0.39 eV (18%). At the Si and Ge of a channel, its barriers counted from H₂ in the gas were on average 0.33 eV too low (21%), and its energies to free an H atom 0.48 eV too high (18%). Some of the measured barriers count from H₂ dissolved in the oxide, which could move that first error by 0.1 eV (6%) either way. Those are all in Si, SiGe, SiC or SiO₂, and no other material's, passivant's or step's energy was checked. r²SCAN's anharmonic X–H stretches were on average 2.6% from 12 measured ones, some of them on free surfaces. That failed our check, as it did no better between like cases than predicting no change. Against 10 measured levels of dangling bonds at Si and SiC under SiO₂, HSE06 was 0.58 eV off on average (28% of the gap). That failed our check, as it did no better between like cases than predicting no change. On Si its +1/0 levels were on average 0.31 eV too low (28%), and its 0/−1 levels 0.13 eV too high (12%). On SiC those of a C adatom over a second-layer C, which may not be the measured centre, were 2.01 eV too high (62%). Against 46 measured levels of main-group defects in bulk crystals, placed in the middle of such stacks' channels, HSE06 gave a value for 43, and was 0.13 eV off on average (7% of the gap). That missed our marks, but beat predicting no change between like cases. Against 24 measured levels of transition metals placed likewise, HSE06 was 0.18 eV off on average (13% of the gap). That passed our check. Against 9 measured levels in insulators, which are less surely assigned, HSE06 gave a value for 7, and was 0.54 eV off on average (8% of the insulator's calculated gap), mostly too low. That missed our marks, but beat predicting no change between like cases. Against 36 measured valence offsets at insulators, HSE06 was 0.73 eV off on average (36% of their size), mostly too low. That missed our marks, but beat predicting no change between like cases. HSE06's isotropic hyperfine couplings were a median of 22% from 9 measured ones. That missed our marks, but beat predicting no change between like cases."], "members": [{"member": "at a depth of 0.0 Å (O113, which was bonded to three Hf and one In)", "note": "At mid-gap HSE06 has the charge +2 when bare, and 0 with the passivant. With the passivant: In HSE06 these atoms have left their sites in the clean stack, by up to 1.6 Å: in charge 0, O203. The energies and levels of such a charge include that rearrangement.", "HSE06": -5.2, "HISS": -5.9, "r²SCAN": -6.28}, {"member": "at a depth of 1.0 Å (O68, which was bonded to three Hf and one In)", "note": "At mid-gap HSE06 has the charge +2 when bare, and 0 with the passivant. With the passivant: In charge 0 the atoms ended in different forms in HSE06 and r²SCAN, so part of their difference is one of structure.", "HSE06": -5.07, "HISS": -5.68, "r²SCAN": -6.17}, {"member": "at a depth of 2.0 Å (O224, which was bonded to three Hf and one In)", "note": "At mid-gap HSE06 has the charge +2 when bare, and 0 with the passivant. Bare: In HSE06's charge +2 the atoms that have moved or rebonded reach nearly or right across the cell, so that form may need its own periodic images. ", "HSE06": -4.74, "r²SCAN": -5.91}, {"member": "at a depth of 5.4 Å (O219, which was bonded to two Hf)", "note": "At mid-gap HSE06 has the charge +2 when bare, and 0 with the passivant. Bare: In HSE06's charge +2 the atoms that have moved or rebonded reach nearly or right across the cell, so that form may need its own periodic images. Bare: In r²SCAN charge +2 lies 0.83 eV lower, by its relaxation alone, once the defect has moved to a site nearby, which isn't counted here. ", "HSE06": -5.53, "HISS": -6.03, "r²SCAN": -6.63}]}]}